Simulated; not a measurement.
{"material": "amorphous SiO₂/largely crystalline HfO₂ with an oxide layer of 75% Rb and 25% Mg", "family": "dipole layers between amorphous silica and largely crystalline hafnia", "design": {"dopant": "Rb", "codopant": "Mg", "share": 25}, "added_cations_1e14_per_cm2": {"Mg": 1.81, "Rb": 5.44}, "method": "Learned potentials made this structure. NEP89 quenched the two films, and PET-MAD relaxed them, and then, with every mass set to 25 u, melted the middle of the stack at 5000 K, held it at 3200 K for 4.5 ps, cooled it to 1400 K in 9 ps and then to 100 K, and relaxed it. r²SCAN at 500 eV (PAW, Γ point, dipole correction) then relaxed it for up to 12 steps, towards 0.12 eV/Å. Atoms tagged 0 stayed where the potentials put them, and those tagged 2 moved as one body. The undoped stacks' and crystalline oxides' values were calculated beforehand in the DFT code, with the same PAW files. A threshold shift is the vacuum step of a blank, which is the same stack with a layer of HfO₂, less this stack's.", "check_against_measurements": "This method missed its check: for six elements, differences between mean shifts were 0.32 V off, where 0.25 was allowed and predicting no change gives 0.44. That supports a large change's direction, and not its size. The other quantities are unchecked. No measured shift was compared for Rb.", "limits": "There is no silicon channel, gate metal or fixed charge, and the layer was put at the interface by hand. The potentials have no explicit long-range electrostatics. PET-MAD's energies favour large dipoles more than r²SCAN's do, so it probably exaggerates differences between layers. The slab's free faces can set its gap. The melt's height is fixed by an assumed volume for each oxide, which the added thickness mostly repeats.", "note": "This is one small glass. Its step scatters from glass to glass by 0.6 to 1.2 V, depending on the layer, so only the mean of many is a prediction. A state's shares are as the DFT code divides it among the atoms, and another division would give other shares.", "zero_of_the_shifts": "The blank only adds HfO₂ to HfO₂, which should shift nothing, yet its vacuum step lies 0.26 ± 0.05 V from that of the stack with no layer, for an unknown cause. So the zero of these shifts is unsure by about that much, and those from the blank were mostly more negative than the measured ones.", "threshold_shift_of_all_cells_V": {"mean": -1.719, "standard_error": 0.12, "cells": 122, "mean_from_the_stack_with_no_layer": -1.463}, "r2SCAN": {"vacuum_step_hafnia_less_silica_eV": 0.859, "slab_gap_eV": 3.18, "highest_filled_state_shares": {"O": 0.93, "Si": 0.06, "Hf": 0.0, "Rb": 0.0, "Mg": 0.0}, "lowest_empty_state_shares": {"O": 0.66, "Si": 0.29, "Hf": 0.0, "Rb": 0.05, "Mg": 0.0}, "threshold_shift_V": -2.443, "largest_force_left_eV_per_angstrom": 0.052, "dopants": {"Mg": {"effective_coordination_number": 4.47, "oxygen_bond_angstrom": 2.01, "share_of_its_oxygens_on_Si": 0.5, "share_of_its_oxygens_on_Hf": 0.6}, "Rb": {"effective_coordination_number": 5.64, "oxygen_bond_angstrom": 2.929, "share_of_its_oxygens_on_Si": 0.7, "share_of_its_oxygens_on_Hf": 0.39}}, "Si_O_Si_bridges": 44, "oxygens_on_one_Si": 9, "O_O_bonds": 0}, "structure_from_the_learned_potentials": {"cell_angstrom": [10.5, 10.5, 29.0], "elements": "O O Si O O O O Si O O O Si O O O Si O Si Si O O O O O O O Si O Si Si O O O Si O O Si O Si O Si O O O O Si O O Si O Si O O O O Si O O Si O O Si Si O O Si Si O Si Si O O O Hf O Hf O Hf Hf Hf Hf Hf O O O O O Hf O O O O O O O Hf O Hf O Hf O Hf O O Hf O Hf O Hf O O O Hf O O O O Hf O O O O O Hf O Hf Hf O O O Hf O Hf O O O O Hf O Hf O O O O Rb Rb O O O Mg Rb Rb O Rb O Rb Mg", "tags": "0111011001111001111101001101100101010000011001100000110001111011000011011112221212222212111212112221222111221211112221221212112112111111222221211111111111111", "positions_angstrom": [[8.967, 6.445, 8.208], [9.438, 0.528, 12.949], [0.868, 3.546, 12.173], [5.1, 6.781, 9.755], [9.405, 0.626, 8.094], [8.976, 4.834, 10.197], [5.386, 3.366, 13.697], [9.169, 3.607, 6.339], [5.308, 5.463, 5.38], [5.615, 7.73, 18.8], [8.359, 8.744, 12.475], [7.648, 7.455, 11.875], [3.456, 7.194, 11.997], [7.286, 8.563, 7.972], [1.901, 3.538, 7.621], [0.537, 0.518, 13.128], [8.532, 0.109, 10.543], [2.093, 4.047, 9.212], [9.73, 10.366, 9.507], [2.687, 9.434, 9.643], [4.008, 9.13, 7.461], [3.556, 4.873, 9.227], [6.119, 5.39, 7.813], [0.86, 5.498, 8.881], [3.223, 0.756, 11.282], [6.77, 0.44, 12.599], [3.455, 10.267, 8.456], [5.132, 2.581, 11.034], [1.967, 10.326, 10.844], [6.698, 5.622, 6.261], [3.082, 10.198, 5.299], [0.656, 0.389, 10.016], [2.336, 0.606, 7.632], [8.15, 10.376, 12.197], [7.866, 4.524, 5.914], [1.076, 1.971, 12.598], [9.377, 0.523, 6.467], [7.292, 7.122, 5.905], [1.704, 3.716, 6.018], [3.676, 7.601, 5.165], [1.979, 0.696, 6.037], [1.297, 9.838, 12.224], [6.067, 7.378, 12.161], [3.804, 6.419, 7.345], [4.608, 0.813, 8.979], [4.06, 8.088, 19.079], [7.204, 3.841, 11.779], [8.884, 2.026, 6.015], [8.414, 7.812, 8.882], [9.402, 3.874, 7.924], [4.685, 5.792, 8.536], [0.396, 0.261, 5.89], [1.161, 3.847, 10.606], [1.702, 4.476, 13.145], [2.661, 4.949, 5.455], [9.754, 5.168, 8.829], [0.123, 4.007, 5.657], [9.762, 3.837, 12.479], [5.626, 3.674, 12.159], [4.829, 5.072, 11.833], [7.779, 7.453, 10.273], [7.172, 8.71, 6.338], [8.597, 4.651, 11.752], [2.881, 2.6, 9.554], [8.358, 9.813, 5.969], [4.127, 9.036, 5.844], [3.829, 6.07, 5.762], [2.122, 2.226, 5.462], [4.806, 6.681, 11.373], [3.985, 1.761, 10.265], [5.762, 9.239, 5.672], [9.725, 8.779, 9.073], [9.252, 4.789, 17.954], [10.309, 3.06, 18.339], [0.868, 0.257, 14.656], [3.88, 9.399, 22.3], [0.379, 5.518, 23.78], [2.127, 1.563, 23.403], [7.49, 8.875, 17.561], [7.376, 4.155, 22.31], [4.332, 3.216, 18.417], [2.129, 6.815, 23.408], [9.118, 5.566, 21.828], [7.38, 7.963, 23.835], [9.116, 0.315, 21.817], [0.378, 7.961, 23.831], [7.194, 4.617, 15.853], [0.378, 4.152, 22.305], [7.405, 9.994, 20.117], [0.698, 6.716, 19.203], [3.678, 1.404, 19.16], [5.631, 8.285, 22.019], [5.339, 5.007, 17.804], [2.127, 5.564, 21.825], [0.31, 8.421, 16.378], [0.898, 8.466, 18.194], [7.376, 2.71, 23.833], [7.378, 9.401, 22.3], [9.125, 3.039, 22.016], [9.256, 5.871, 19.709], [9.127, 8.285, 22.016], [0.377, 9.4, 22.302], [7.372, 0.268, 23.774], [5.979, 2.35, 19.086], [7.254, 5.664, 17.542], [0.51, 9.524, 20.181], [9.124, 1.564, 23.402], [5.626, 3.038, 22.019], [2.023, 0.46, 19.629], [5.629, 5.567, 21.826], [0.27, 4.393, 20.208], [6.01, 10.232, 17.74], [5.242, 4.404, 15.49], [3.909, 4.275, 20.185], [3.88, 0.265, 23.773], [2.13, 3.036, 22.014], [0.378, 2.708, 23.826], [9.242, 0.435, 19.756], [5.625, 0.316, 21.815], [3.878, 7.96, 23.831], [7.348, 5.2, 19.797], [2.128, 8.286, 22.016], [1.363, 10.466, 17.822], [5.63, 6.814, 23.413], [9.376, 9.728, 18.19], [10.197, 10.422, 16.291], [5.626, 1.561, 23.403], [8.456, 7.284, 18.58], [4.422, 2.893, 16.448], [0.37, 0.268, 23.773], [5.632, 0.491, 19.494], [8.695, 2.112, 18.991], [2.109, 5.29, 19.684], [7.022, 7.3, 16.426], [8.328, 9.848, 15.943], [3.938, 9.476, 20.063], [7.375, 5.518, 23.79], [9.127, 6.816, 23.412], [3.875, 2.708, 23.832], [3.878, 4.152, 22.307], [2.125, 0.313, 21.82], [10.239, 1.954, 16.716], [3.878, 5.518, 23.782], [0.543, 1.711, 19.797], [7.252, 2.306, 9.25], [4.786, 8.529, 14.702], [2.912, 8.294, 17.956], [2.063, 3.887, 18.243], [8.392, 6.116, 12.439], [3.137, 5.681, 13.18], [7.109, 1.618, 15.212], [9.607, 6.377, 14.992], [4.069, 5.768, 14.839], [2.024, 2.716, 15.328], [3.564, 6.769, 19.89], [1.288, 7.752, 7.549], [5.415, 5.861, 19.865]]}, "structure_after_r2SCAN": {"cell_angstrom": [10.5, 10.5, 29.0], "elements": "O O Si O O O O Si O O O Si O O O Si O Si Si O O O O O O O Si O Si Si O O O Si O O Si O Si O Si O O O O Si O O Si O Si O O O O Si O O Si O O Si Si O O Si Si O Si Si O O O Hf O Hf O Hf Hf Hf Hf Hf O O O O O Hf O O O O O O O Hf O Hf O Hf O Hf O O Hf O Hf O Hf O O O Hf O O O O Hf O O O O O Hf O Hf Hf O O O Hf O Hf O O O O Hf O Hf O O O O Rb Rb O O O Mg Rb Rb O Rb O Rb Mg", "tags": "0111011001111001111101001101100101010000011001100000110001111011000011011112221212222212111212112221222111221211112221221212112112111111222221211111111111111", "positions_angstrom": [[8.967, 6.445, 8.208], [9.461, 0.512, 12.981], [0.924, 3.565, 12.198], [5.082, 6.774, 9.761], [9.405, 0.626, 8.094], [9.003, 4.844, 10.208], [5.502, 3.322, 13.719], [9.169, 3.607, 6.339], [5.308, 5.463, 5.38], [5.981, 7.544, 18.812], [8.3, 8.786, 12.484], [7.603, 7.491, 11.879], [3.413, 7.066, 11.997], [7.286, 8.563, 7.972], [1.901, 3.538, 7.621], [0.562, 0.511, 13.108], [8.596, 0.1, 10.546], [2.104, 4.042, 9.22], [9.763, 10.353, 9.489], [2.702, 9.422, 9.638], [4.008, 9.13, 7.461], [3.564, 4.859, 9.213], [6.119, 5.39, 7.813], [0.86, 5.498, 8.881], [3.219, 0.755, 11.273], [6.823, 0.604, 12.496], [3.455, 10.267, 8.456], [5.142, 2.582, 11.042], [1.972, 10.324, 10.82], [6.698, 5.622, 6.261], [3.082, 10.198, 5.299], [0.695, 0.397, 9.947], [2.336, 0.606, 7.632], [8.169, 10.42, 12.188], [7.866, 4.524, 5.914], [1.063, 1.967, 12.554], [9.377, 0.523, 6.467], [7.292, 7.122, 5.905], [1.704, 3.716, 6.018], [3.676, 7.601, 5.165], [1.979, 0.696, 6.037], [1.254, 9.824, 12.161], [6.025, 7.426, 12.143], [3.804, 6.419, 7.345], [4.608, 0.813, 8.979], [4.425, 7.897, 19.103], [7.28, 3.797, 11.766], [8.884, 2.026, 6.015], [8.414, 7.812, 8.882], [9.402, 3.874, 7.924], [4.685, 5.792, 8.536], [0.396, 0.261, 5.89], [1.201, 3.866, 10.625], [1.826, 4.416, 13.177], [2.661, 4.949, 5.455], [9.754, 5.168, 8.829], [0.123, 4.007, 5.657], [9.838, 3.944, 12.508], [5.708, 3.634, 12.183], [4.946, 5.048, 11.846], [7.786, 7.479, 10.278], [7.172, 8.71, 6.338], [8.63, 4.678, 11.767], [2.893, 2.59, 9.546], [8.358, 9.813, 5.969], [4.127, 9.036, 5.844], [3.829, 6.07, 5.762], [2.122, 2.226, 5.462], [4.796, 6.647, 11.387], [4.001, 1.76, 10.27], [5.762, 9.239, 5.672], [9.738, 8.77, 9.046], [9.599, 4.609, 17.956], [10.673, 2.889, 18.386], [1.019, 0.216, 14.593], [4.26, 9.202, 22.307], [0.758, 5.321, 23.786], [2.507, 1.366, 23.41], [7.849, 8.724, 17.635], [7.755, 3.958, 22.317], [4.669, 3.027, 18.426], [2.508, 6.618, 23.415], [9.498, 5.369, 21.835], [7.76, 7.766, 23.841], [9.496, 0.118, 21.823], [0.758, 7.764, 23.837], [7.459, 4.507, 15.821], [0.757, 3.955, 22.312], [7.781, 9.81, 20.065], [1.068, 6.529, 19.19], [4.043, 1.234, 19.201], [6.01, 8.088, 22.026], [5.666, 4.845, 17.783], [2.506, 5.368, 21.831], [0.709, 8.285, 16.342], [1.248, 8.284, 18.181], [7.755, 2.513, 23.839], [7.757, 9.204, 22.307], [9.504, 2.842, 22.023], [9.624, 5.692, 19.71], [9.507, 8.088, 22.023], [0.756, 9.203, 22.308], [7.752, 0.071, 23.781], [6.34, 2.163, 19.035], [7.61, 5.501, 17.544], [0.89, 9.324, 20.185], [9.503, 1.368, 23.409], [6.006, 2.842, 22.025], [2.398, 0.266, 19.653], [6.009, 5.37, 21.833], [0.638, 4.212, 20.209], [6.304, 10.037, 17.745], [5.482, 4.316, 15.564], [4.288, 4.096, 20.181], [4.259, 0.068, 23.78], [2.509, 2.839, 22.02], [0.758, 2.512, 23.832], [9.634, 0.248, 19.776], [6.005, 0.119, 21.821], [4.258, 7.763, 23.837], [7.702, 5.049, 19.763], [2.508, 8.089, 22.023], [1.767, 10.271, 17.833], [6.009, 6.617, 23.419], [9.78, 9.538, 18.207], [10.538, 10.279, 16.32], [6.005, 1.364, 23.41], [8.85, 7.116, 18.583], [4.714, 2.731, 16.445], [0.749, 0.071, 23.78], [5.986, 0.32, 19.503], [9.07, 1.933, 19.047], [2.474, 5.12, 19.698], [7.391, 7.179, 16.467], [8.666, 9.738, 16.01], [4.303, 9.286, 20.064], [7.754, 5.322, 23.797], [9.506, 6.619, 23.419], [4.254, 2.511, 23.839], [4.258, 3.955, 22.314], [2.504, 0.116, 21.827], [10.646, 1.784, 16.776], [4.257, 5.321, 23.789], [0.93, 1.523, 19.802], [7.291, 2.269, 9.338], [4.724, 8.361, 15.484], [3.29, 8.075, 17.956], [2.427, 3.726, 18.254], [8.348, 6.142, 12.431], [3.267, 5.621, 13.303], [7.205, 1.4, 15.281], [9.815, 6.419, 14.894], [4.247, 5.653, 14.94], [2.315, 2.613, 15.288], [3.931, 6.593, 19.926], [1.318, 7.746, 7.598], [5.768, 5.664, 19.878]]}, "run_times": ["melt and quench of 2 cells with the learned potential PET-MAD, 64 runs (157 atoms): 2,213 to 6,063 s each on 4 vCPUs (AMD EPYC, Intel Xeon).", "r²SCAN relaxation, 122 runs (157 atoms): 121 to 1,077 s each on 16 vCPUs (AMD EPYC, Intel Xeon).", "HSE06 single point, 4 runs (157 atoms): 434 to 821 s each on 16 vCPUs (AMD EPYC, Intel Xeon)."]}